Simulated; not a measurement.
{"formula": "Mn23B2C4", "space_group": "Imm2", "property": "orbital make-up of the electronic states", "method": {"name": "r²SCAN, with Löwdin's projections of the states", "program": "our DFT code", "known_error": "In our tests on 61 crystals, our DFT code and VASP agreed within 0.05 eV on a centre and 1 point on a share nine times in ten, but another choice of orbitals often changes a share by 10 to 60% of itself, and typically moves a centre by 0.1 eV, or by 0.3 for an early metal's d and 0.7 for a metal's p."}, "notes": ["Our DFT code projects the states on free atoms' orbitals, made orthogonal by Löwdin's method, and our own script averages over energy, so counts and shares are approximate.", "A shell's centre is the mean energy of the middle 80% of its filled states, over all its element's atoms, and its marks are the means around their 10% and 90% points. Its count includes its share of the bonds, so a formally empty shell has one too.", "Energies are from the Fermi level, and states are counted down to −12 eV, or −17 for B 2p and C 2p. A shell may have gaps between its marks, so its centre is a mean and needn't be a level. Weight in a distant band can pull a mark far out, and the centre too.", "Densities of states are of both spins, and are converged to about 5%, except beside narrow peaks and in dips. Those at the Fermi level are averaged over about 0.1 eV, so beside a steep edge they take in its tail.", "The rest of the states lies in shells that aren't named, such as most elements' outer s, or in no orbital, as between the atoms. Most metals' empty p shells aren't projected on, so their neighbours' counts and shares take in part of that weight.", "The remaining notes are on the crystal's structure and ground state.", "r²SCAN can give a metal moments that are too large, or that the real one lacks, and can choose the wrong order.", "r²SCAN's large moments on Mn made several metals' volumes over 5% too large in our tests."], "caution": "The crystal's structure or ground state is in some doubt; see the notes after the results.", "values": {"filled_shells": {"Mn 3d": {"electrons_per_atom": 5.7, "centre_eV": -2.84, "lower_mark_eV": -5.0, "upper_mark_eV": -0.8}, "B 2p": {"electrons_per_atom": 2.9, "centre_eV": -4.09, "lower_mark_eV": -6.4, "upper_mark_eV": -1.6}, "C 2p": {"electrons_per_atom": 3.6, "centre_eV": -5.15, "lower_mark_eV": -6.9, "upper_mark_eV": -2.2}}, "states_at_the_fermi_level_per_eV_per_atom": 0.6, "mean_states_per_eV_per_atom_in_ranges_from_the_fermi_level": {"−1.5 to 0 eV": 0.72, "−0.3 to 0 eV": 0.59, "0 to 0.3 eV": 0.65, "0 to 1.5 eV": 0.89}, "shares_at_the_fermi_level_percent": {"Mn 3d": 85, "C 2p": 3, "B 2p": 2, "the rest": 11}, "states_at_the_fermi_level_per_eV_per_atom_of_its_element": {"Mn 3d": 0.65, "B 2p": 0.14, "C 2p": 0.11}}, "structure": {"cell": {"a": 7.639, "b": 10.823, "c": 7.556}, "sites": [["Mn", "2a", 0, 0, 0], ["Mn", "2a", 0, 0, 0.3098], ["Mn", "2a", 0, 0, 0.6476], ["Mn", "4c", 0.3344, 0, 0.6743], ["Mn", "4d", 0, 0.2451, 0.1646], ["Mn", "4d", 0, 0.3824, 0.9049], ["Mn", "4d", 0, 0.383, 0.4285], ["Mn", "8e", 0.169, 0.1735, 0.4929], ["Mn", "8e", 0.17, 0.1687, 0.8312], ["Mn", "8e", 0.2294, 0.3825, 0.6631], ["B", "4c", 0.2702, 0, 0.39], ["C", "4c", 0.2801, 0, 0.9534], ["C", "4d", 0, 0.2807, 0.6658]], "relaxed_in": "r²SCAN", "starting_structure": "a calculated one from the Materials Project"}, "ground_state": {"method": "r²SCAN", "program": "our DFT code", "energy_above_hull_meV_per_atom": 78, "magnetic_order": "ferrimagnetic", "kind_of_order_is_decided_in_this_method": false}, "notes_on_the_results": {"notes": ["Within 1.5 eV of the Fermi level the density of states, per eV and atom and averaged over about 0.1 eV, is highest (1.27) at the upper end of that range. Within 1.5 eV of the Fermi level it is lowest (0.59) at −0.20 eV.", "The remaining notes are on the crystal's structure and ground state.", "The magnetic order is undecided, since the lowest states are too close to rank with confidence.", "In its magnetic order, a distortion strains the crystal by up to 0.3% and shifts atoms by up to 0.09 Å, which is averaged out in the structure that is given."]}, "run_times": {"this_property": ["Our DFT code, r²SCAN single point with density of states (29 atoms, 6×6×6 k-mesh, 11×11×11 k-mesh for the density of states, spin-polarised): 28 min on 16 vCPUs (Intel Xeon)."]}}